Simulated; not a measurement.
{"material": "amorphous SiO₂/largely crystalline HfO₂ with an oxide layer of 75% Zr and 25% Nd", "family": "dipole layers between amorphous silica and largely crystalline hafnia", "design": {"dopant": "Zr", "codopant": "Nd", "share": 25}, "added_cations_1e14_per_cm2": {"Nd": 1.81, "Zr": 5.44}, "method": "Learned potentials made this structure. NEP89 quenched the two films, and PET-MAD relaxed them, and then, with every mass set to 25 u, melted the middle of the stack at 5000 K, held it at 3200 K for 4.5 ps, cooled it to 1400 K in 9 ps and then to 100 K, and relaxed it. r²SCAN in our DFT code at 500 eV (PAW, Γ point, dipole correction) then relaxed it for up to 12 steps, towards 0.12 eV/Å. Atoms tagged 0 stayed where the potentials put them, and those tagged 2 moved as one body. The undoped stacks' and crystalline oxides' values were calculated beforehand in our DFT code, with the same PAW files. A threshold shift is the vacuum step of a blank, which is the same stack with a layer of HfO₂, less this stack's. The learned potential is poor for open 4f shells, so it melted La in place of Nd, and only the DFT relaxation tells the two apart. There Nd is trivalent, with its 4f electrons held in the core, so their levels are left out of the gap.", "check_against_measurements": "This method missed its check: for six elements, differences between mean shifts were 0.32 V off, where 0.25 was allowed and predicting no change gives 0.44. That supports a large change's direction, and not its size. The other quantities are unchecked. No measured shift was compared for Nd. No measured shift was compared for Zr.", "limits": "There is no silicon channel, gate metal or fixed charge, and the layer was put at the interface by hand. The potentials have no explicit long-range electrostatics. PET-MAD's energies favour large dipoles more than r²SCAN's do, so it probably exaggerates differences between layers. The slab's free faces can set its gap. The melt's height is fixed by an assumed volume for each oxide, which the added thickness mostly repeats.", "note": "This is one small glass. Its step scatters from glass to glass by 0.6 to 1.2 V, depending on the layer, so only the mean of many is a prediction. A state's shares are as our DFT code divides it among the atoms, and another division would give other shares.", "caution": "Some of these results are doubtful; see the notes after them.", "zero_of_the_shifts": "The blank only adds HfO₂ to HfO₂, which should shift nothing, yet its vacuum step lies 0.26 ± 0.05 V from that of the stack with no layer, for an unknown cause. So the zero of these shifts is unsure by about that much, and those from the blank were mostly more negative than the measured ones. This layer's mean shift is negative from the blank and positive from the stack with no layer, so the calculation doesn't show which way it moves a threshold.", "threshold_shift_of_all_cells_V": {"mean": -0.208, "standard_error": 0.073, "cells": 128, "mean_from_the_stack_with_no_layer": 0.056}, "r2SCAN": {"vacuum_step_hafnia_less_silica_eV": -1.226, "slab_gap_eV": 4.299, "highest_filled_state_shares": {"O": 0.94, "Si": 0.0, "Hf": 0.05, "Zr": 0.01, "Nd": 0.0}, "lowest_empty_state_shares": {"O": 0.35, "Si": 0.02, "Hf": 0.05, "Zr": 0.55, "Nd": 0.02}, "threshold_shift_V": -0.157, "largest_force_left_eV_per_angstrom": 0.075, "dopants": {"Nd": {"effective_coordination_number": 4.56, "oxygen_bond_angstrom": 2.347, "share_of_its_oxygens_on_Si": 0.91, "share_of_its_oxygens_on_Hf": 0.36}, "Zr": {"effective_coordination_number": 4.73, "oxygen_bond_angstrom": 2.037, "share_of_its_oxygens_on_Si": 0.45, "share_of_its_oxygens_on_Hf": 0.66}}, "Si_O_Si_bridges": 37, "oxygens_on_one_Si": 22, "O_O_bonds": 0}, "structure_from_the_learned_potentials": {"cell_angstrom": [10.5, 10.5, 29.0], "elements": "O O O O O O O O Si O Si O O O Si O Si O O Si O Si O O Si Si Si O O O Si O O O Si O Si O O O Si O O O O O O O O Si Si Si Si O Si O O O O Si O O Si O Si O Si O O O Si Si Hf O O Hf Hf O O O O Hf O O O O O Hf O Hf O O O O Hf O O Hf O Hf O Hf O O O O O O Hf O O O O Hf Hf Hf O Hf O O Hf O O O Hf O Hf O O O Hf Hf O O Hf O Hf O O O Hf O Hf O O O O O Zr Zr O O O Nd Zr O O Zr O O O Nd Zr O O O Zr", "tags": "00101010110110110010100000011110010101010110100010100010111100111010101121212222121221211112112121121212221122221211212211212212212211211112121111111111111111111111111", "positions_angstrom": [[5.346, 7.885, 5.365], [6.791, 5.822, 5.766], [6.333, 0.669, 10.069], [0.037, 2.566, 6.581], [5.521, 5.511, 11.75], [3.437, 4.273, 8.0], [8.456, 9.59, 9.712], [1.665, 0.792, 5.613], [2.537, 7.93, 10.319], [6.294, 3.012, 11.216], [1.586, 2.216, 6.375], [7.078, 4.903, 9.557], [10.089, 9.207, 12.186], [2.336, 8.826, 7.111], [7.835, 0.559, 9.387], [10.206, 3.212, 14.231], [7.77, 0.373, 6.213], [4.191, 5.452, 5.741], [4.812, 2.469, 14.488], [1.474, 7.513, 7.588], [4.322, 1.369, 11.749], [8.383, 5.905, 6.035], [7.542, 0.557, 7.809], [5.347, 9.317, 7.561], [9.937, 8.491, 5.825], [5.214, 8.133, 8.676], [2.143, 9.734, 5.75], [1.791, 2.577, 15.532], [2.777, 6.929, 11.563], [3.913, 8.334, 9.588], [8.714, 9.725, 12.961], [5.153, 6.782, 7.76], [8.458, 3.424, 7.9], [1.742, 9.018, 13.524], [2.932, 2.97, 8.815], [2.314, 7.778, 16.555], [5.375, 6.476, 6.163], [7.536, 8.994, 12.09], [8.534, 5.994, 7.66], [1.863, 9.307, 10.845], [9.028, 3.075, 6.402], [6.346, 0.396, 13.97], [1.158, 0.893, 12.197], [8.937, 9.77, 5.914], [10.325, 5.962, 12.443], [9.098, 7.178, 5.288], [3.725, 9.862, 5.309], [1.899, 6.135, 6.808], [8.805, 1.661, 10.004], [8.52, 4.809, 8.77], [7.735, 8.44, 10.569], [2.922, 4.879, 6.569], [5.168, 9.394, 5.933], [10.449, 7.977, 7.279], [6.158, 1.684, 14.928], [0.84, 8.941, 5.046], [6.39, 8.037, 9.774], [1.979, 3.088, 10.121], [8.739, 0.818, 12.996], [1.23, 3.729, 14.518], [6.382, 10.398, 5.5], [2.355, 1.893, 7.761], [1.135, 9.731, 12.231], [4.363, 2.4, 9.42], [5.355, 1.828, 10.581], [8.192, 1.866, 5.705], [2.837, 9.286, 16.955], [2.261, 3.598, 5.777], [1.612, 7.249, 9.172], [8.988, 4.465, 5.55], [9.262, 5.785, 11.298], [6.642, 4.593, 11.088], [3.858, 2.368, 23.529], [3.777, 1.8, 18.037], [2.569, 4.121, 23.899], [3.126, 5.756, 16.417], [1.192, 4.12, 22.429], [0.07, 9.37, 22.133], [7.85, 5.863, 21.939], [7.844, 9.365, 21.938], [4.095, 9.335, 18.008], [3.854, 9.368, 23.53], [1.494, 5.214, 15.134], [5.323, 5.869, 22.131], [5.008, 7.618, 23.95], [6.596, 4.131, 20.304], [2.596, 9.368, 21.946], [3.618, 2.07, 16.066], [9.64, 0.455, 16.559], [0.065, 4.146, 18.638], [6.652, 8.636, 15.807], [7.814, 7.617, 23.891], [4.018, 0.522, 20.083], [3.908, 7.608, 20.245], [1.191, 7.621, 22.431], [9.226, 2.323, 18.193], [2.563, 0.618, 23.901], [2.946, 9.269, 19.907], [9.121, 4.036, 20.045], [3.86, 5.868, 23.527], [9.185, 0.693, 20.084], [6.443, 4.119, 22.424], [6.658, 0.573, 20.271], [10.255, 7.621, 23.954], [5.01, 4.118, 23.952], [2.566, 7.621, 23.902], [1.454, 4.158, 20.287], [6.394, 2.401, 18.396], [9.103, 9.368, 23.522], [2.6, 5.872, 21.946], [0.072, 2.37, 22.133], [5.319, 9.37, 22.134], [3.929, 4.017, 19.794], [9.105, 2.369, 23.523], [8.5, 9.208, 16.462], [0.028, 0.66, 18.607], [5.006, 0.619, 23.954], [2.729, 2.276, 19.806], [7.813, 0.621, 23.887], [10.253, 0.619, 23.951], [7.894, 5.759, 19.77], [8.064, 4.783, 11.933], [7.816, 4.121, 23.9], [7.185, 7.64, 20.2], [6.436, 0.62, 22.422], [7.847, 2.377, 21.939], [7.995, 9.473, 19.841], [0.075, 5.871, 22.138], [10.257, 4.117, 23.953], [1.219, 2.366, 18.417], [1.19, 0.62, 22.429], [9.104, 5.867, 23.525], [8.914, 9.059, 14.427], [6.945, 5.389, 18.095], [6.439, 7.62, 22.421], [1.391, 7.684, 20.04], [2.93, 5.892, 19.806], [9.588, 9.099, 18.597], [9.686, 6.187, 18.895], [2.598, 2.366, 21.947], [5.386, 4.248, 18.372], [5.32, 2.37, 22.133], [7.909, 2.398, 19.811], [1.417, 0.55, 20.255], [4.928, 8.46, 13.182], [9.668, 4.877, 9.946], [5.536, 0.895, 16.282], [2.064, 3.602, 13.109], [9.31, 2.509, 16.02], [4.302, 6.692, 12.819], [3.988, 6.285, 14.711], [9.957, 4.199, 16.722], [1.618, 5.666, 18.079], [9.443, 2.543, 11.916], [5.429, 0.551, 18.505], [9.863, 7.715, 16.419], [4.14, 3.969, 16.639], [5.259, 9.486, 14.831], [8.638, 7.114, 10.663], [4.191, 6.001, 18.136], [7.157, 9.884, 18.052], [0.355, 7.358, 14.231], [2.564, 2.227, 11.819], [1.61, 9.689, 17.996], [3.279, 10.233, 15.721], [7.469, 2.538, 15.278], [0.451, 7.514, 18.14]]}, "structure_after_r2SCAN": {"cell_angstrom": [10.5, 10.5, 29.0], "elements": "O O O O O O O O Si O Si O O O Si O Si O O Si O Si O O Si Si Si O O O Si O O O Si O Si O O O Si O O O O O O O O Si Si Si Si O Si O O O O Si O O Si O Si O Si O O O Si Si Hf O O Hf Hf O O O O Hf O O O O O Hf O Hf O O O O Hf O O Hf O Hf O Hf O O O O O O Hf O O O O Hf Hf Hf O Hf O O Hf O O O Hf O Hf O O O Hf Hf O O Hf O Hf O O O Hf O Hf O O O O O Zr Zr O O O Nd Zr O O Zr O O O Nd Zr O O O Zr", "tags": "00101010110110110010100000011110010101010110100010100010111100111010101121212222121221211112112121121212221122221211212211212212212211211112121111111111111111111111111", "positions_angstrom": [[5.346, 7.885, 5.365], [6.791, 5.822, 5.766], [6.334, 0.65, 10.039], [0.037, 2.566, 6.581], [5.624, 5.496, 11.806], [3.437, 4.273, 8.0], [8.464, 9.556, 9.655], [1.665, 0.792, 5.613], [2.545, 7.883, 10.299], [6.249, 2.986, 11.261], [1.586, 2.216, 6.375], [7.094, 4.859, 9.583], [10.051, 9.309, 12.093], [2.336, 8.826, 7.111], [7.846, 0.54, 9.379], [9.974, 3.292, 14.075], [7.77, 0.373, 6.213], [4.191, 5.452, 5.741], [4.548, 2.406, 14.346], [1.474, 7.513, 7.588], [4.35, 1.225, 11.788], [8.383, 5.905, 6.035], [7.542, 0.557, 7.809], [5.347, 9.317, 7.561], [9.937, 8.491, 5.825], [5.214, 8.133, 8.676], [2.143, 9.734, 5.75], [1.52, 2.561, 15.375], [2.809, 6.852, 11.51], [3.902, 8.324, 9.564], [8.696, 9.83, 12.899], [5.153, 6.782, 7.76], [8.458, 3.424, 7.9], [1.678, 9.005, 13.472], [2.932, 2.97, 8.815], [2.035, 7.736, 16.381], [5.375, 6.476, 6.163], [7.502, 9.125, 12.029], [8.534, 5.994, 7.66], [1.86, 9.255, 10.81], [9.028, 3.075, 6.402], [6.235, 0.39, 13.903], [1.21, 0.899, 12.084], [8.937, 9.77, 5.914], [10.356, 6.007, 12.413], [9.098, 7.178, 5.288], [3.725, 9.862, 5.309], [1.899, 6.135, 6.808], [8.801, 1.643, 9.999], [8.52, 4.809, 8.77], [7.72, 8.457, 10.562], [2.922, 4.879, 6.569], [5.168, 9.394, 5.933], [10.449, 7.977, 7.279], [5.928, 1.68, 14.827], [0.84, 8.941, 5.046], [6.383, 8.039, 9.768], [1.911, 3.091, 10.08], [8.766, 0.921, 13.012], [1.009, 3.746, 14.37], [6.382, 10.398, 5.5], [2.355, 1.893, 7.761], [1.122, 9.731, 12.166], [4.282, 2.397, 9.572], [5.368, 1.762, 10.645], [8.192, 1.866, 5.705], [2.552, 9.244, 16.802], [2.261, 3.598, 5.777], [1.606, 7.214, 9.161], [8.988, 4.465, 5.55], [9.281, 5.778, 11.294], [6.702, 4.534, 11.126], [3.505, 2.284, 23.375], [3.471, 1.734, 17.884], [2.216, 4.037, 23.745], [2.92, 5.728, 16.291], [0.839, 4.035, 22.275], [-0.283, 9.286, 21.979], [7.497, 5.779, 21.785], [7.491, 9.28, 21.784], [3.803, 9.267, 17.861], [3.501, 9.284, 23.376], [1.329, 5.224, 14.971], [4.97, 5.784, 21.978], [4.655, 7.534, 23.796], [6.264, 4.067, 20.144], [2.243, 9.284, 21.793], [3.329, 2.007, 15.918], [9.391, 0.412, 16.422], [-0.242, 4.081, 18.513], [6.488, 8.574, 15.609], [7.461, 7.532, 23.737], [3.699, 0.454, 19.941], [3.585, 7.543, 20.097], [0.838, 7.536, 22.277], [8.921, 2.266, 18.042], [2.21, 0.534, 23.747], [2.628, 9.207, 19.766], [8.792, 3.965, 19.901], [3.507, 5.784, 23.373], [8.855, 0.619, 19.934], [6.09, 4.035, 22.27], [6.324, 0.479, 20.116], [9.902, 7.536, 23.8], [4.657, 4.034, 23.798], [2.213, 7.537, 23.749], [1.126, 4.092, 20.14], [6.083, 2.322, 18.256], [8.75, 9.284, 23.368], [2.247, 5.788, 21.792], [-0.281, 2.286, 21.979], [4.966, 9.286, 21.98], [3.601, 3.934, 19.647], [8.752, 2.285, 23.369], [8.298, 9.152, 16.323], [-0.286, 0.6, 18.468], [4.653, 0.535, 23.8], [2.425, 2.193, 19.655], [7.46, 0.536, 23.733], [9.9, 0.535, 23.797], [7.577, 5.691, 19.614], [8.165, 4.662, 11.908], [7.463, 4.037, 23.746], [6.865, 7.563, 20.045], [6.083, 0.536, 22.268], [7.494, 2.293, 21.785], [7.671, 9.393, 19.678], [-0.278, 5.787, 21.984], [9.904, 4.033, 23.799], [0.916, 2.292, 18.279], [0.836, 0.535, 22.275], [8.751, 5.783, 23.371], [8.861, 9.075, 14.327], [6.638, 5.321, 17.942], [6.086, 7.536, 22.267], [1.07, 7.618, 19.909], [2.622, 5.818, 19.672], [9.281, 9.023, 18.443], [9.377, 6.113, 18.744], [2.245, 2.282, 21.793], [5.09, 4.169, 18.242], [4.967, 2.286, 21.98], [7.599, 2.321, 19.652], [1.09, 0.465, 20.104], [4.853, 8.47, 13.029], [9.697, 4.921, 9.913], [5.27, 0.859, 16.146], [1.834, 3.547, 12.955], [9.085, 2.466, 15.834], [4.31, 6.663, 12.791], [3.913, 6.346, 14.694], [9.751, 4.121, 16.574], [1.346, 5.617, 17.942], [9.665, 2.519, 11.807], [5.13, 0.479, 18.352], [9.635, 7.636, 16.273], [3.859, 3.908, 16.491], [5.093, 9.476, 14.7], [8.557, 7.094, 10.747], [3.921, 5.936, 18.031], [6.863, 9.823, 17.887], [0.25, 7.406, 14.182], [2.65, 2.226, 11.733], [1.313, 9.619, 17.843], [3.018, 10.219, 15.599], [7.191, 2.577, 15.234], [0.17, 7.427, 18.005]]}, "notes_on_the_results": {"known_limit": "Where our DFT code holds a lanthanide's 4f shell in the core, it uses pslibrary's PAW files with an added f projector. That projector was set by agreement with VASP, so a repeat in VASP isn't wholly independent. "}, "run_times": ["melt and quench of 2 cells with the learned potential PET-MAD, 64 runs (167 atoms): 2,151 to 5,577 s each on 4 vCPUs (AMD EPYC, Intel Xeon).", "r²SCAN relaxation in our DFT code, 128 runs (167 atoms): 138 to 775 s each on 16 vCPUs (AMD EPYC, Intel Xeon).", "HSE06 single point in our DFT code, 4 runs (167 atoms): 468 to 963 s each on 16 vCPUs (AMD EPYC, Intel Xeon)."]}